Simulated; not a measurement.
{"formula": "TmPt3", "space_group": "Pm-3m", "property": "relaxed structure and ground state", "method": {"name": "optB86b-vdW", "program": "VASP 6.6.1", "in_general": "The crystal is relaxed with density functional theory in VASP, a plane-wave PAW code, using optB86b-vdW, a nonlocal van der Waals functional, with spin. DFT starts from a learned potential's guess (PET-MAD or PET-OMat) where that lies near the starting structure, and from the starting structure too where the guess goes far. A few collinear magnetic orders are tried wherever a moment survives, and the relaxation keeps the starting symmetry unless such an order lowers it. All this is at 0 K, for perfectly ordered crystals, without zero-point energy, spin–orbit coupling or a Hubbard U. VASP gives the energies, forces and stresses, and our own optimiser moves the atoms and the cell, with the stress corrected for the finite cutoff.", "caveats": ["Holding 4f in the core can leave false steps in formation energy against La and Lu, which keep it in the valence. We haven't measured them in optB86b-vdW. A frozen 4f shell overstates the lanthanides' contraction. In our r²SCAN tests against measured cells, insulators' volumes were typically 2% too large with Pr or Nd and 1 to 2% too small with Dy to Tm, against 0.5% too large with Y, La or Lu.", "Our PAW files hold the 4f electrons of Tm in the core, as those of a trivalent ion, so its 4f moments and levels are left out unless a method treats that shell by name."]}, "notes": ["Tm is calculated as trivalent, with its 4f electrons held in the core, so their moment and levels are left out.", "Holding 4f in the core can leave false steps in formation energy against La and Lu, which keep it in the valence. We haven't measured them in optB86b-vdW. A frozen 4f shell overstates the lanthanides' contraction. In our r²SCAN tests against measured cells, insulators' volumes were typically 2% too large with Pr or Nd and 1 to 2% too small with Dy to Tm, against 0.5% too large with Y, La or Lu."], "values": {"volume_Å3_per_atom": 16.74, "density_g_per_cm3": 18.7, "formation_energy_eV_per_atom": -1.103, "band_gap_eV": 0.0, "magnetic_order_without_4f_moments": "none"}, "structure": {"cell": {"a": 4.061}, "sites": [["Tm", "1a", 0, 0, 0], ["Pt", "3c", 0, 0.5, 0.5]], "relaxed_in": "optB86b-vdW", "starting_structure": "a measured one from the Crystallography Open Database", "before_relaxation": {"space_group": "Pm-3m", "cell": {"a": 4.04}, "sites": [["Tm", "1a", 0, 0, 0], ["Pt", "3c", 0, 0.5, 0.5]]}}, "measured": ["Measured at an unlisted temperature: a = 4.040 Å (Erdmann and Keller, Journal of Solid State Chemistry 7, 40, 1973; COD 1523571). The relaxed volume is 1.6% larger."], "notes_on_the_results": {"notes": ["Relaxed TmPt₃: space group Pm-3m, 4 atoms in the primitive cell, 16.74 Å³ per atom, 18.70 g/cm³", "Neighbours: Tm has 12 Pt at 2.87 Å [cuboctahedron]. Pt has 4 Tm at 2.87 Å and 8 Pt at 2.87 Å [cuboctahedron].", "Formation energy: −1.103 eV per atom, from hcp Tm (space group P6_3/mmc) and fcc Pt (space group Fm-3m).", "Magnetism: no moments. No lower state came from starting with parallel spins. Tm's 4f moment is left out, since its 4f electrons are held in the core.", "Band gap (optB86b-vdW): none, so it is a metal. The density of states at the Fermi level, averaged over about 0.1 eV, is 0.77 per eV per atom."]}, "run_times": {"this_calculation": ["VASP, optB86b-vdW single point, 3 runs (4 atoms, light settings): from 13 s (500 k-points) to 26 s (500 k-points, spin-polarised) on 16 vCPUs, summing to 55 s.", "The learned potential PET-OMat, finite-difference Hessian to precondition DFT's relaxation, 2 runs (4 atoms): 8 to 10 s each on 4 vCPUs (AMD EPYC).", "VASP, optB86b-vdW relaxation, 2 runs (4 atoms): 29 s (250 k-points, 2 steps) and 87 s (13×13×13 k-mesh, 3 steps) on 16 vCPUs (AMD EPYC).", "VASP, optB86b-vdW single point with band energies (4 atoms, 686 k-points, bands at 78 k-points): 29 s on 16 vCPUs (Intel Xeon).", "Together these used 55 vCPU-minutes."]}}